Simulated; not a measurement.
{"formula": "HfRh2Zn", "space_group": "P4/mmm", "property": "relaxed structure and formation energy", "method": {"name": "r²SCAN", "program": "dft", "known_error": "On alloys and other crystals with few anions or none in our tests, it missed measured formation enthalpies by 0.05 eV per atom and volumes by 1.5% on average. Its competing phases and elements may have used any of our builds. Put on one zero, their energies agreed within 0.13 meV per atom in nine of ten, but about one magnetic run in fifty ended in another state."}, "notes": ["A learned potential took the relaxation's first steps, and DFT finished it. No distortion of lower symmetry was looked for, except any that an order of spins or orbitals brings, so the crystal may be unstable against one.", "The values with spin–orbit coupling rest on a further run, with no atom moved. All the others leave it out.", "The hull is built from a list of measured and predicted phases of these elements, in the same method. Most of those were relaxed by a learned potential and then loosely by DFT, which in a few left the potential's cell as it was.", "In our tests the cohesive energies of 22 transition metals missed by 0.4 eV per atom on average, and a compound carries its elements' errors in proportion.", "The states at the Fermi level are averaged over about 0.1 eV.", "The formation energy is relative to hcp Hf, fcc Rh and hcp Zn."], "structure": {"cell": {"a": 4.204, "c": 3.398}, "sites": [["Hf", "1a", 0, 0, 0], ["Rh", "2e", 0, 0.5, 0.5], ["Zn", "1c", 0.5, 0.5, 0]], "relaxed_in": "r²SCAN", "before_relaxation": {"source": "a calculated one from the Open Quantum Materials Database", "space_group": "P4/mmm", "cell": {"a": 4.233, "c": 3.426}, "sites": [["Hf", "1a", 0, 0, 0], ["Rh", "2e", 0, 0.5, 0.5], ["Zn", "1c", 0.5, 0.5, 0]]}}, "values": {"formation_energy_eV_per_atom": -0.881, "energy_above_hull_meV_per_atom": 19, "cohesive_energy_eV_per_atom": 5.56, "band_gap_eV": 0.0, "states_at_fermi_level_per_eV_per_atom": 0.13, "unenhanced_sommerfeld_coefficient_mJ_per_K2_per_mol_of_atoms": 0.31, "density_g_per_cm3": 12.44, "volume_Å3_per_atom": 15.01, "magnetic_order": "none", "formation_energy_with_spin_orbit_eV_per_atom": -0.883, "band_gap_with_spin_orbit_eV": 0.0, "states_at_fermi_level_with_spin_orbit_per_eV_per_atom": 0.13, "dimensions_of_bonding": 3, "is_polar": false, "nearest_neighbours_Å": {"Hf–Rh": 2.7, "Rh–Zn": 2.7}, "neighbours": {"Hf": "8 Rh at 2.70 Å, 4 Zn at 2.97 Å and 2 Hf at 3.40 Å", "Rh": "4 Hf at 2.70 Å, 4 Zn at 2.70 Å and 4 Rh at 2.97 Å", "Zn": "8 Rh at 2.70 Å and 4 Hf at 2.97 Å"}, "shortest_distances_of_other_pairs_Å": {"Zn–Zn": 3.4}, "lowest_mixture_of_other_formulas": [{"formula": "HfRh3Zn2", "space_group": "P-3m1", "share_of_atoms": 0.75, "formation_energy_eV_per_atom": -0.768, "structure_is_from": "Alexandria"}, {"formula": "HfRh", "space_group": "Cmcm", "share_of_atoms": 0.25, "formation_energy_eV_per_atom": -0.946, "structure_is_by_analogy": true}], "energy_above_that_mixture_meV_per_atom": -68}, "notes_on_the_results": {"notes": ["The crystal lies 19 meV per atom above another structure of this formula, one from the Materials Project in space group Fm-3m. That structure has a formation energy of −0.900 eV per atom and 15.1 Å³ per atom, and is listed with 4 atoms in its primitive cell. On its own mesh of k-points, that structure's gap is zero in r²SCAN.", "No lower state came from starting with parallel spins.", "Its electrons could fill whole bands, but these overlap the next by at least 1.26 eV."]}, "run_times": {"relaxation_and_ground_state": ["The learned potential PET-MAD, first guess at the structure, which DFT may not use (4 atoms): 27 s on 4 vCPUs (AMD EPYC).", "r²SCAN single point, 4 runs (4 atoms): from 4 s (144 k-points, spin-polarised) to 7 s (500 k-points, light settings) on 4 vCPUs, summing to 22 s.", "r²SCAN relaxation (4 atoms, 600 k-points, 5 steps): 6 s on 4 vCPUs (AMD EPYC).", "r²SCAN relaxation (4 atoms, 3,328 k-points, 5 steps): 13 s on 16 vCPUs (AMD EPYC).", "r²SCAN single point with band energies (4 atoms, 700 k-points, bands at 326 k-points): 10 s on 4 vCPUs (Intel Xeon).", "r²SCAN single point with density of states (4 atoms, 2,662 k-points): 11 s on 4 vCPUs (AMD EPYC).", "r²SCAN+SOC single point with density of states (4 atoms, 2,662 k-points): 24 s on 16 vCPUs (AMD EPYC).", "Together these used 15 vCPU-minutes."]}}